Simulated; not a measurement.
{"formula": "Ir3Ge7", "space_group": "Im-3m", "property": "thermal expansion", "method": {"name": "the quasi-harmonic approximation to first order (Grüneisen's relation), by finite displacements in r²SCAN", "program": "The DFT code for the forces and stresses, with our own scripts for the phonons and their sums", "known_error": "In our test of r²SCAN on 24 metals, mostly elements, the mean coefficient near 300 K was typically 10% from the measured one, and nine in ten were within 27%."}, "notes": ["The phonons are frozen waves at one special wavevector, in a supercell of 40 atoms, with the crystal pulled and pushed by up to 0.8%.", "The modes and the stiffness are kept as at 0 K, so above 300 K a real crystal's coefficient usually rises further than these do.", "The full quasi-harmonic approximation, which lets the crystal soften as it swells, is no surer than the first order. Here the full approximation takes each frequency as a straight line in the strain. In our test on seven cubic crystals, a fifth to a third of its rise over the first-order value came from that simplification.", "In our test, a finer set of wavevectors typically moved the Grüneisen parameter of a group of modes by under 0.1, but by up to 0.4, and its mean frequency by up to 6%.", "The listed modes are at the volume of 0 K, and their Grüneisen parameters are for pressure from all sides. A single mode's is less sure than a group's, above all at a low frequency.", "Left out are defects, melting and other changes of phase, and any anharmonicity beyond the modes' shift with strain.", "A mean coefficient is over the directions, and at one temperature unless a range is named. The bulk moduli are Reuss's bound. Those at 0 and 300 K are the static lattice's at those temperatures' volumes, so they have only the softening that comes from swelling. The modes are grouped by frequency, and their Grüneisen parameters are weighted by heat capacity. Those, the thermal pressures and any compliances are at the volume of 0 K with zero-point motion, and the mean coefficient is the thermal pressure over three times the modulus there.", "The values leave out spin–orbit coupling."], "values": {"mean_linear_expansion_at_300_K_1e-6_per_K": 9.4, "mean_linear_expansion_by_temperature_1e-6_per_K": {"100 K": 6.0, "200 K": 8.7, "300 K": 9.4, "400 K": 9.7, "500 K": 9.9, "700 K": 10.1, "1000 K": 10.4, "1300 K": 10.6}, "mean_linear_expansion_from_300_to_1000_K_1e-6_per_K": 10.0, "fully_quasi_harmonic_expansion_at_300_K_1e-6_per_K": 9.9, "electrons_part_of_expansion_1e-6_per_K": 0.2, "mean_gruneisen_parameter_at_300_K": 1.89, "mean_frequency_by_third_of_the_modes_cm-1": {"lowest": 108, "middle": 162, "highest": 233}, "gruneisen_parameter_by_third_of_the_modes": {"lowest": 1.5, "middle": 1.9, "highest": 2.1}, "part_of_mean_expansion_by_third_of_the_modes_1e-6_per_K": {"lowest": 2.6, "middle": 3.2, "highest": 3.4}, "thermal_pressure_at_300_K_MPa_per_K": 4.5, "zero_point_swelling_percent_of_volume": 0.37, "volume_at_300_K_Å3_per_atom": 16.64, "density_at_300_K_g_per_cm3": 10.83, "static_bulk_modulus_GPa": 161, "bulk_modulus_at_0_K_GPa": 159, "bulk_modulus_at_300_K_GPa": 154, "heat_capacity_at_constant_pressure_at_300_K_J_per_K_mol_atoms": 24.0, "specific_heat_at_300_K_J_per_g_K": 0.221, "electrons_part_of_heat_capacity_J_per_K_mol_atoms": 0.1, "calculated_wavevectors": [{"at": "H", "modes_as_cm-1_and_gruneisen_parameter": [[88, 0.9], [88, 0.9], [88, 0.9], [92, 1.2], [92, 1.2], [92, 1.2], [95, 1.8], [95, 1.8], [95, 1.8], [103, 1.4], [103, 1.4], [103, 1.4], [124, 1.4], [124, 1.4], [124, 1.4], [129, 2.5], [129, 2.5], [129, 2.5], [131, 1.4], [131, 1.4], [131, 1.4], [138, 2.3], [138, 2.3], [138, 2.3], [146, 1.4], [146, 1.4], [146, 1.4], [150, 2.0], [150, 2.0], [153, 2.1], [153, 2.1], [167, 2.1], [167, 2.1], [167, 2.1], [180, 1.04], [193, 1.77], [193, 2.38], [193, 2.38], [193, 2.38], [203, 1.89], [203, 1.89], [203, 1.89], [213, 2.01], [213, 2.01], [213, 2.01], [217, 2.81], [217, 2.81], [226, 1.54], [226, 1.54], [226, 1.54], [236, 2.18], [238, 2.58], [238, 2.58], [238, 2.58], [257, 2.1], [257, 2.1], [259, 2.0], [259, 2.0], [259, 2.0], [261, 2.4]]}]}, "structure": {"cell": {"a": 8.704}, "sites": [["Ir", "12e", 0.3398, 0, 0], ["Ge", "12d", 0.25, 0, 0.5], ["Ge", "16f", 0.1673, 0.1673, 0.1673]], "relaxed_in": "r²SCAN", "starting_structure": "a calculated one from the Materials Project"}, "ground_state": {"method": "r²SCAN", "program": "dft", "energy_above_hull_meV_per_atom": 10, "magnetic_order": "none"}, "notes_on_the_results": {"notes": ["The wavevectors were chosen by the learned potentials PET-OMAD and PET-MAD, which give 10.2 and 13.5 × 10⁻⁶/K for the mean coefficient at 300 K, on structures that the potentials relaxed and DFT didn't. In our tests such a set typically missed a denser one's mean coefficient by 1%, and one time in ten by 4%.", "No mode at these wavevectors has a negative Grüneisen parameter.", "In DFT the crystal has no imaginary mode at the wavevectors that were calculated for these numbers, near the volume that zero-point motion gives it. The electrons are smeared by 0.25 eV, which can hide an instability that comes from states near the Fermi level. The crystal is stable throughout the zone in the learned potentials PET-OMAD, PET-MAD and PET-OMat, on structures that the potentials relaxed and DFT didn't.", "A separate calculation of its harmonic spectrum, by frozen waves, found no imaginary mode at its own wavevectors.", "The remaining notes are on the crystal's structure and ground state.", "Spin–orbit coupling takes the ground state's density of states at the Fermi level from 0.07 to 0.13 per eV per atom."]}, "run_times": {"this_property": ["The learned potential PET-OMAD, relaxation, and quasi-harmonic phonons in supercells (20-atom unit cell): 81 s on 4 vCPUs (AMD EPYC).", "The learned potential PET-MAD, relaxation, and quasi-harmonic phonons in supercells (20-atom unit cell): 2.2 min on 4 vCPUs (AMD EPYC).", "The learned potential PET-OMat, relaxation, and quasi-harmonic phonons in supercells (20-atom unit cell): 84 s on 4 vCPUs (AMD EPYC).", "r²SCAN single point, 10 runs (20 atoms, 5×5×5 k-mesh): 20 to 23 s each on 4 vCPUs (Intel Xeon), summing to 3.7 min.", "r²SCAN single point, 6 runs (40 atoms, 48 k-points): 38 s to 1.9 min each on 16 vCPUs, summing to 8.8 min.", "Together these used 2.9 vCPU-hours."]}}